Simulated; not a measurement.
{"formula": "MgCd3S4", "space_group": "P-43m", "property": "spin–orbit splittings at the band edges", "method": {"name": "r²SCAN with spin–orbit coupling", "program": "dft", "known_error": "In our tests on 11 semiconductors with no atom heavier than tellurium, r²SCAN's split-off energies were typically 5% under the measured ones (in Carrier and Wei, arXiv:cond-mat/0403409), while its gaps are usually too narrow, and its spin splittings have had only one test against measurement (Sakano et al., arXiv:1205.3005)."}, "notes": ["The bands, and so the gap, were made self-consistent with spin–orbit coupling, with no atom moved.", "The remaining notes are on the crystal's structure and ground state.", "The gap in r²SCAN+rVV10 is typically 20 to 30% too narrow, by our tests."], "values": {"r²SCAN_gap_without_the_coupling_eV": 2.15, "r²SCAN_gap_with_the_coupling_eV": 2.13, "valence_top_at": "Γ", "conduction_bottom_at": "Γ", "valence_split_off_energy_eV": 0.054, "valence_spin_splitting_meV": 1, "conduction_spin_splitting_meV": 0, "conduction_spin_splitting_coefficient_α_eV_Å": "under 0.05"}, "structure": {"cell": {"a": 5.798}, "sites": [["Mg", "1a", 0, 0, 0], ["Cd", "3c", 0, 0.5, 0.5], ["S", "4e", 0.2435, 0.2435, 0.2435]], "relaxed_in": "r²SCAN+rVV10", "starting_structure": "a calculated one from the Alexandria database"}, "ground_state": {"method": "r²SCAN+rVV10", "program": "dft", "energy_above_hull_meV_per_atom": 17, "magnetic_order": "none"}, "notes_on_the_results": {"notes": ["Without the coupling, the valence edge at Γ is a threefold level. With it, the edge there is fourfold, counting spins, and a twofold level lies 54 meV lower, which is the split-off energy.", "Without the coupling, the conduction edge isn't a threefold level that lies clear of the other bands, so it gets no split-off energy.", "Spins at the valence edge: the band's two branches lie within 1 meV of each other. At Γ the level is fourfold, or nearly, so no one Rashba coefficient describes it.", "Spins at the conduction edge: the band's two branches lie within 1 meV of each other. Near Γ they have no splitting that is linear in k, or one with a coefficient under 0.05 eV Å."]}, "run_times": {"this_property": ["r²SCAN single point, 2 runs (8 atoms): 8 s (54 k-points) and 8 s (256 k-points) on 4 vCPUs (Intel Xeon).", "r²SCAN single point with band energies, 2 runs (8 atoms, 54 k-points): 7 s (bands at 19 k-points) and 7 s (bands at 2 k-points) on 4 vCPUs.", "r²SCAN+SOC single point with band energies (8 atoms, 54 k-points, with a search for the band edges): 31 s on 16 vCPUs (AMD EPYC).", "Together these used 10 vCPU-minutes."]}}